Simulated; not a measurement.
{"formula": "SrAm2Ti2O7", "space_group": "I4/mmm", "property": "band gap", "method": {"name": "HSE06, without phonons or spin–orbit coupling", "program": "our DFT code", "known_error": "We have no test on such magnets, and in our tests on four magnetic dioxides of actinides HSE06 missed the measured gap by 0.3 eV on average."}, "notes": ["Whether the gap is direct is judged in the zone of the magnetic cell, which is twice as large as the crystal's primitive cell and folds its bands.", "With americium this gap may depend on the code: in our one test, of its diiodide, VASP's was 0.4 eV narrower than our DFT code's.", "HSE06 with spin–orbit coupling isn't set up here for magnets.", "Spin–orbit coupling, which is left out, splits a partly filled f shell, and may change this gap markedly.", "The remaining notes are on the crystal's structure and ground state.", "Nearly all the compounds of Am from which the hull is built are copies of like elements' compounds, so a missing competing phase is likelier than usual.", "A partly filled 5f shell has several states in r²SCAN, and a calculation can end in one that is up to 0.1 eV per atom above the lowest, with another gap and another ranking of the magnetic orders. In our tests against measurement, r²SCAN bound trivalent americium too weakly, by about 0.8 eV for each Am atom, and tetravalent by 0.4. So it can make americium divalent where it really isn't.", "The ground state's moments on americium are the spins alone, without the orbital moments that spin–orbit coupling brings. In trivalent americium, the usual kind, the orbital moment cancels the spin, so americium may really have no moment.", "r²SCAN puts the filled 5f levels of americium too high and the empty ones too low, which can close a gap.", "r²SCAN+U can choose the wrong magnetic order, or give one to a crystal that really has none."], "caution": "The crystal's structure or ground state is in some doubt; see the notes after the results.", "values": {"band_gap_eV": 0.66, "gap_type": "indirect", "least_direct_gap_eV": 0.74, "band_gap_with_spin_orbit_eV": null, "sizes_of_the_largest_moments_within_atomic_spheres_μB": {"Am": 5.95}}, "structure": {"cell": {"a": 3.919, "c": 20.02}, "sites": [["Sr", "2a", 0, 0, 0], ["Am", "4e", 0, 0, 0.1833], ["Ti", "4e", 0, 0, 0.4009], ["O", "2b", 0, 0, 0.5], ["O", "4e", 0, 0, 0.302], ["O", "8g", 0, 0.5, 0.0991]], "relaxed_in": "r²SCAN+U (U = 1.4 eV on Ti)", "starting_structure": "a guess, made by putting other elements into another crystal's structure, with its cell estimated from like compounds, by learned potentials and a fit to DFT's volumes"}, "ground_state": {"method": "r²SCAN+U", "program": "our DFT code", "energy_above_hull_meV_per_atom": 0, "band_gap_eV": 0.0, "band_gap_with_spin_orbit_eV": 0.0, "magnetic_order": "antiferromagnetic"}, "notes_on_the_results": {"notes": ["The structure was relaxed as a metal's, since r²SCAN+U leaves it no gap.", "The remaining notes are on the crystal's structure and ground state.", "The crystal comes out as a metal with its U, which suits insulators: a U favours moments, and an order of charges or orbitals that would open a gap can be missed.", "Spin–orbit coupling takes the ground state's density of states at the Fermi level from 0.14 to 0.35 per eV per atom."]}, "run_times": {"this_property": ["Our DFT code, HSE06 single point with band energies, 2 runs (24 atoms, 60 k-points, spin-polarised): 12 min (bands at 3 k-points) and 21 min (bands at 5 k-points) on 16 vCPUs (Intel Xeon).", "Our DFT code, HSE06 single point with band energies (24 atoms, 60 k-points, bands at 3 k-points, spin-polarised): 6.3 min on 32 vCPUs (Intel Xeon).", "Our DFT code, PBEsol+U single point, 2 runs (24 atoms, 15 k-points, spin-polarised): 23 to 30 s each on 4 vCPUs (Intel Xeon).", "Our DFT code, PBEsol+U search for the lowest filling of the orbitals (24 atoms, 15 k-points, spin-polarised, light settings): 88 s on 4 vCPUs (Intel Xeon).", "Together these used 12 vCPU-hours."]}}